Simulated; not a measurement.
{"formula": "KY(SeO3)2", "space_group": "Pnma", "property": "orbital make-up of the electronic states", "method": {"name": "r²SCAN, with Löwdin's projections of the states", "program": "our DFT code", "known_error": "In our tests on 61 crystals, our DFT code and VASP agreed within 0.05 eV on a centre and 1 point on a share nine times in ten, but another choice of orbitals often changes a share by 10 to 60% of itself, and typically moves a centre by 0.1 eV, or by 0.3 for an early metal's d and 0.7 for a metal's p."}, "notes": ["Our DFT code projects the states on free atoms' orbitals, made orthogonal by Löwdin's method, and our own script averages over energy, so counts and shares are approximate.", "A shell's centre is the mean energy of the middle 80% of its filled states, over all its element's atoms, and its marks are the means around their 10% and 90% points. Its count includes its share of the bonds, so a formally empty shell has one too.", "What a shell has below the lowest energy that is counted, as in the 2s bands of N, O and F, is left out, so its count can be short.", "Energies are from the valence-band top, and states are counted down to −12 eV, or −17 for K 3p. A shell may have gaps between its marks, so its centre is a mean and needn't be a level. Weight in a distant band can pull a mark far out, and the centre too.", "The shares of the highest filled and the lowest empty state are means over any states that are degenerate with them. Those within 0.3 eV can differ, since a flatter band nearby can outweigh that state.", "The rest of the states lies in shells that aren't named, such as most elements' outer s, or in no orbital, as between the atoms. Most metals' empty p shells aren't projected on, so their neighbours' counts and shares take in part of that weight.", "The d shell of Y is wide enough to take in part of the neighbours' states, so its weight in the filled states can be too high.", "These states are calculated without spin–orbit coupling, which would split Se 4p.", "The remaining notes are on the crystal's structure and ground state.", "The gap in r²SCAN is typically 20 to 30% too narrow, by our tests."], "values": {"filled_shells": {"K 3p": {"electrons_per_atom": 6.0, "centre_eV": -11.47, "lower_mark_eV": -11.5, "upper_mark_eV": -11.4}, "Y 4d": {"electrons_per_atom": 1.2, "centre_eV": -3.26, "lower_mark_eV": -7.1, "upper_mark_eV": -1.1}, "Se 4p": {"electrons_per_atom": 2.1, "centre_eV": -4.76, "lower_mark_eV": -5.9, "upper_mark_eV": -1.2}, "O 2p": {"electrons_per_atom": 4.9, "centre_eV": -2.48, "lower_mark_eV": -5.7, "upper_mark_eV": -0.7}}, "shares_within_0.3_eV_of_the_valence_band_top_percent": {"O 2p": 73, "Se 4p": 12, "Y 4d": 1, "the rest": 14}, "shares_within_0.3_eV_of_the_conduction_band_bottom_percent": {"Se 4p": 47, "O 2p": 21, "Y 4d": 9, "the rest": 23}, "shares_of_the_highest_filled_state_percent": {"O 2p": 73, "Se 4p": 12, "Y 4d": 1, "the rest": 14}, "shares_of_the_lowest_empty_state_percent": {"Se 4p": 49, "O 2p": 22, "Y 4d": 9, "the rest": 20}}, "structure": {"cell": {"a": 13.432, "b": 5.737, "c": 8.705}, "sites": [["K", "4c", 0.1245, 0.25, 0.0053], ["Y", "4c", 0.4027, 0.25, 0.1925], ["Se", "4c", 0.2057, 0.25, 0.4885], ["Se", "4c", 0.4313, 0.25, 0.7802], ["O", "4c", 0.3255, 0.25, 0.4247], ["O", "4c", 0.475, 0.25, 0.9623], ["O", "8d", 0.0057, 0.5206, 0.2029], ["O", "8d", 0.2085, 0.0186, 0.6101]], "relaxed_in": "r²SCAN", "starting_structure": "a measured one from the Crystallography Open Database"}, "ground_state": {"method": "r²SCAN", "program": "our DFT code", "energy_above_hull_meV_per_atom": 0, "magnetic_order": "none"}, "notes_on_the_results": {"notes": ["The highest energy at which K 3p holds most of the states is −11.41 eV, and the next band begins 0.75 eV above that."]}, "run_times": {"this_property": ["Our DFT code, r²SCAN single point with density of states (40 atoms, 45 k-points, 350-point k-mesh for the density of states): 82 s on 16 vCPUs (AMD EPYC)."]}}